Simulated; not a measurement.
{"formula": "Sr4PaN4", "space_group": "C2/m", "property": "refractive index and optical absorption", "method": {"name": "r²SCAN+rVV10 by independent particles, moved to HSE06's gap, without excitons, local fields, phonons or spin–orbit coupling", "program": "dft", "known_error": "We have no test on magnets, and in our tests on 54 other crystals with direct gaps over 1.2 eV, it missed the refractive index measured below the gap by 3% on average."}, "notes": ["In a magnet one shift for all transitions is crude, and those within an ion's own shell, which colour many such crystals, are missing. If p, d or f levels of Pa form a band edge, spin–orbit coupling mixes them, which can brighten a weak or forbidden transition, though not one that parity forbids, and can shrink the spread between polarisations. r²SCAN+rVV10 misplaces the f levels of Pa, so the transitions from or to them are unreliable.", "The onsets share the error of HSE06's gap. We have no test on such magnets, and in our tests on 44 magnetic insulators of 3d metals HSE06 missed the measured gap by 0.7 eV on average.", "The remaining notes are on the crystal's structure and ground state.", "Few compounds of Pa have been made, so a missing competing phase is likelier than usual.", "r²SCAN+rVV10 can choose the wrong magnetic order, or give one to a crystal that really has none."], "caution": "Some of these results are doubtful; see the notes after them.", "values": {"refractive_index_at_long_wavelengths": 2.62, "electronic_permittivity": 6.86, "refractive_index_at_589_nm": 3.09, "refractive_index_at_589_nm_by_polarisation": {"at 5° from b": 2.93, "at 13° from a": 3.08, "at 43° from c": 3.25}, "birefringence_at_long_wavelengths": 0.262, "birefringence_at_589_nm": 0.327, "abbe_number": null, "onset_of_direct_absorption_at_1_per_μm_eV": 1.44, "onset_above_band_gap_eV": 0.05, "onset_of_direct_absorption_at_10_per_μm_eV": 1.47, "direct_absorption_at_589_nm_per_μm": 7.9, "efficiency_of_an_ideal_solar_cell_0.5_μm_thick_by_direct_absorption_percent": 30.2}, "structure": {"cell": {"a": 12.394, "b": 3.688, "c": 9.232, "beta": 120.24}, "sites": [["Sr", "4i", 0.2065, 0, 0.8124], ["Sr", "4i", 0.3908, 0, 0.6183], ["Pa", "2a", 0, 0, 0], ["N", "4i", 0.1775, 0, 0.2613], ["N", "4i", 0.4198, 0, 0.0824]], "relaxed_in": "r²SCAN+rVV10", "starting_structure": "a calculated one from the Alexandria database"}, "ground_state": {"method": "r²SCAN+rVV10", "program": "dft", "energy_above_hull_meV_per_atom": 41, "magnetic_order": "antiferromagnetic"}, "notes_on_the_results": {"notes": ["Every transition is moved up by 0.30 eV, which makes the least direct gap 1.44 eV, as in HSE06. The band gap in HSE06 is 1.39 eV, and without phonons nothing is absorbed between the two.", "The transition across r²SCAN+rVV10's least direct gap is weak: its Kane energy 2|p|²/m is 0.16 eV, as a mean over polarisations. No transition at that point up to 3.0 eV higher has a mean Kane energy of 1 eV.", "Some polarisation reaches 1 per μm at 1.44 eV, and at 2.00 eV all of them do, a spread of 0.55 eV. The first polarisation lies along b and the last at 16° from c, 76° apart. In between, the strongest absorption falls back to 1.5 per μm, at 1.96 eV.", "Up to 8 eV, the mean ε₂, smoothed by 0.1 eV, has peaks of 2.7 at 1.5 eV, 6.2 at 3.5 eV and 5.6 at 4.5 eV.", "Light of 589 nm lies above the direct gap, so the index there is the real part of a complex one, which we haven't tested and which can change fast with the wavelength. The mean index rises by 0.1077 from 656 to 486 nm, for an Abbe number of 19.4, which doesn't count, since the crystal absorbs at or near those wavelengths.", "The mean indices, the absorption, its onsets and the efficiency are from n and k averaged over the three principal polarisations, whose permittivities are the eigenvalues of the complex tensor. The electronic permittivity is the mean of those eigenvalues in the static limit, and so needn't be the mean index squared. At 589 nm the three polarisations have indices of 2.93, 3.09 and 3.25, and coefficients 4πk/λ of 9.9, 4.8 and 8.9 per μm. The onsets that are given for single polarisations are for linear ones, which needn't be these. Where the polarisations differ much, a real film or powder can be far from their mean, depending on its grains' size and orientation.", "Sunlight (AM1.5G) offers 33.3 mA/cm² above the band gap of 1.39 eV, of which a film 500 nm thick on a mirror, with no reflection at its front, absorbs 30.0 by direct transitions. With only the radiative loss of a perfect absorber with that gap, a film's efficiency would be 30.2%.", "The remaining notes are on the crystal's structure and ground state.", "Each spin is spread over several atoms or lies between them. The spin density's absolute value adds up to 0.78 μB per formula unit, and the moments within atomic spheres, without their signs, to 0.06. The state that counts as parallel spins has a net moment of 1.00 μB per formula unit."]}, "run_times": {"this_property": ["HSE06 single point with band energies (18 atoms, 24 k-points, bands at 6 k-points, spin-polarised): 12 min on 16 vCPUs (Intel Xeon).", "r²SCAN+rVV10 single point with independent-particle optics (18 atoms, 120 k-points, 134 empty bands, k·p interpolation between the k-points, spin-polarised): 28 min on 16 vCPUs (Intel Xeon).", "r²SCAN+rVV10 single point with independent-particle optics (18 atoms, 120 k-points, 1 k-point for the optics, 90 empty bands, spin-polarised): 4.2 min on 4 vCPUs (Intel Xeon).", "Together these used 11 vCPU-hours."]}}